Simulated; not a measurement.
{"formula": "C18H26N2Se2Sn", "space_group": "C2", "property": "Bader charges", "method": {"name": "r²SCAN+rVV10, with Bader's analysis of the density", "program": "our DFT code", "known_error": "In our tests on over 100 crystals, our DFT code's and VASP's mean charges of an element differed by 0.01 e in the median, and by about 0.3 e at most, in perchlorates, where our DFT code's match a calculation with all the electrons."}, "notes": ["Sites are numbered by element in the order of the structure's list, and are given only where an element's atoms differ by 0.05 e or more.", "A Bader charge is not an oxidation state: in a salt it's usually smaller, and in an alloy it also counts how the atoms share the space.", "Our own script averages the atoms' charges, and gives any maximum of the density on a bond between two like atoms of a non-metal or metalloid to those atoms.", "The values leave out spin–orbit coupling.", "The remaining notes are on the crystal's structure and ground state.", "In a crystal of molecules, the gap in r²SCAN+rVV10 was typically 35 to 45% narrower than by G₀W₀ in our tests."], "values": {"mean_charges_e": {"N": -1.33, "H": 0.03, "Sn": 1.46, "C": 0.06, "Se": -0.24}, "charges_of_unlike_sites_e": {"H1": 0.01, "H2": 0.0, "H3": -0.01, "H4": 0.01, "H5": 0.07, "H6": 0.02, "H7": 0.01, "H8": 0.06, "H9": 0.01, "H10": 0.06, "H11": 0.01, "H12": 0.02, "H13": 0.07, "C1": -0.02, "C2": -0.23, "C3": -0.03, "C4": -0.04, "C5": -0.02, "C6": -0.02, "C7": -0.01, "C8": 0.35, "C9": 0.53}, "mean_basin_volumes_Å3": {"N": 13.3, "H": 7.0, "Sn": 17.4, "C": 10.2, "Se": 33.3}}, "structure": {"cell": {"a": 15.084, "b": 7.145, "c": 9.988, "beta": 116.05}, "sites": [["N", "4c", 0.1777, 0.0015, 0.236], ["H", "4c", -0.0101, 0.8239, 0.3157], ["H", "4c", 0.0014, 0.295, 0.8484], ["H", "4c", 0.0497, 0.0386, 0.6401], ["H", "4c", 0.0623, 0.0286, 0.3432], ["H", "4c", 0.0662, 0.3995, 0.4404], ["H", "4c", 0.1183, 0.2761, 1.0041], ["H", "4c", 0.1104, 0.3006, 0.8237], ["H", "4c", 0.1179, 0.7284, 0.528], ["H", "4c", 0.174, 0.79, 0.9092], ["H", "4c", 0.1831, 0.1387, 0.5685], ["H", "4c", 0.2087, 1, 0.8506], ["H", "4c", 0.224, 0.9789, 0.0346], ["H", "4c", 0.2149, 0.281, 0.265], ["Sn", "2a", 0, 0.9025, 0], ["C", "4c", 0.0129, 0.975, 0.7025], ["C", "4c", 0.0721, 0.0237, 0.8665], ["C", "4c", 0.0753, 0.2351, 0.888], ["C", "4c", 0.1377, 0.428, 0.5324], ["C", "4c", 0.1753, 0.9424, 0.9197], ["C", "4c", 0.166, 0.6109, 0.5804], ["C", "4c", 0.2023, 0.2828, 0.6025], ["C", "4c", 0.2058, 0.8252, 0.2805], ["C", "4c", 0.2409, 0.1405, 0.3044], ["Se", "4c", 0.1141, 0.6357, 0.1738]], "relaxed_in": "r²SCAN+rVV10", "starting_structure": "a measured one from the Crystallography Open Database"}, "ground_state": {"method": "r²SCAN+rVV10", "program": "our DFT code", "energy_above_hull_meV_per_atom": 155, "magnetic_order": "none"}, "notes_on_the_results": {"notes": ["The remaining notes are on the crystal's structure and ground state.", "Its volume ends 8% smaller than in the measured structure from which it began. The calculation leaves out thermal and zero-point expansion."]}, "run_times": {"this_property": ["Our DFT code, r²SCAN+rVV10 single point with Bader charges (49 atoms, 100 k-points): 39 s on 16 vCPUs (Intel Xeon)."]}}